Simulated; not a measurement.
{"formula": "RbIn2PuI6", "space_group": "R3", "property": "refractive index and optical absorption", "method": {"name": "r²SCAN+rVV10 by independent particles, moved to HSE06's gap, without excitons, local fields, phonons or spin–orbit coupling", "program": "dft", "known_error": "We have no test on magnets, and in our tests on 54 other crystals with direct gaps over 1.2 eV, it missed the refractive index measured below the gap by 3% on average."}, "notes": ["Spin–orbit coupling, which is left out, splits a partly filled f shell, and may change the gap and this spectrum markedly.", "The onsets share the error of HSE06's gap. We have no test on such magnets, and in our tests on four magnetic dioxides of actinides HSE06 missed the measured gap by 0.3 eV on average.", "The remaining notes are on the crystal's structure and ground state.", "A partly filled 5f shell has several states in r²SCAN, and a calculation can end in one that is up to 0.1 eV per atom above the lowest, with another gap and another ranking of the magnetic orders.", "r²SCAN puts the filled 5f levels of plutonium too high and the empty ones too low, so the real gap may be much wider than r²SCAN's, as it was by 1.5 to 2 eV in our tests of three dioxides.", "r²SCAN+rVV10 can choose the wrong magnetic order, or give one to a crystal that really has none."], "caution": "Some of these results are doubtful; see the notes after them.", "structure": {"cell": {"a": 8.638, "c": 21.655}, "sites": [["Rb", "3a", 0, 0, 0], ["In", "3a", 0, 0, 0.2022], ["In", "3a", 0, 0, 0.724], ["Pu", "3a", 0, 0, 0.5214], ["I", "9b", 0.0577, 0.3505, 0.1093], ["I", "9b", 0.0714, 0.7003, 0.2794]], "relaxed_in": "r²SCAN+rVV10", "starting_structure": "a calculated one from the Alexandria database"}, "values": {"refractive_index_at_long_wavelengths": 2.06, "electronic_permittivity": 4.25, "refractive_index_at_589_nm": 2.26, "refractive_index_at_589_nm_by_polarisation": {"across c": 2.31, "along c": 2.16}, "birefringence_at_long_wavelengths": 0.038, "birefringence_at_589_nm": 0.17, "abbe_number": null, "onset_of_direct_absorption_at_1_per_μm_eV": 2.09, "onset_above_band_gap_eV": 0.23, "onset_of_direct_absorption_at_10_per_μm_eV": 4.11, "direct_absorption_at_589_nm_per_μm": 1.2, "efficiency_of_an_ideal_solar_cell_0.5_μm_thick_by_direct_absorption_percent": 15.1}, "ground_state": {"method": "r²SCAN+rVV10", "program": "dft", "energy_above_hull_meV_per_atom": 67, "magnetic_order": "antiferromagnetic", "kind_of_order_is_decided_in_this_method": false}, "notes_on_the_results": {"notes": ["Every transition is moved up by 1.12 eV, which makes the least direct gap 1.88 eV, as in HSE06. That is also its band gap, to within 0.02 eV.", "The transition across r²SCAN+rVV10's least direct gap is forbidden or nearly so: its Kane energy 2|p|²/m is under 0.01 eV. The first transition at that point whose mean Kane energy is 1 eV or more lies 2.33 eV higher.", "Some polarisation reaches 1 per μm at 2.07 eV, and at 2.26 eV all of them do, a spread of 0.19 eV. By axis, it is first reached at 2.08 eV across c and 2.26 eV along c.", "Up to 9 eV, the mean ε₂, smoothed by 0.1 eV, has peaks of 0.56 at 2.3 eV, 5.1 at 4.8 eV, 6.3 at 6.0 eV and 4.3 at 8.4 eV.", "Light of 589 nm lies above the direct gap, so the index there is the real part of a complex one, which we haven't tested and which can change fast with the wavelength. The mean index doesn't rise from 656 nm to 486, where it is 2.18 and 2.16, so it has no Abbe number.", "Sunlight (AM1.5G) offers 17.8 mA/cm² above the band gap of 1.87 eV, of which a film 500 nm thick on a mirror, with no reflection at its front, absorbs 10.6. With only the radiative loss of a perfect absorber with that gap, a film's efficiency would be 15.1%. That is as uncertain as the absorption near the edge.", "The shift exceeds the gap that it corrects, so the strength of the absorption near the edge is uncertain. Where that absorption is strong, the index is uncertain too, even at long wavelengths. In a magnet one shift for all transitions is crude, and those within an ion's own shell, which colour many such crystals, are missing. Its magnetic order, with its orbitals, has less symmetry than the given structure, and so adds to any difference between polarisations. Domains, or warmth, would average that part out. With Pu, spin–orbit coupling could lower the edge by anything from almost nothing to about 1.2 eV, and no value from this spectrum is corrected for that. If p, d or f levels of Pu and I form a band edge, spin–orbit coupling mixes them, which can brighten a weak or forbidden transition, though not one that parity forbids, and can shrink the spread between polarisations. r²SCAN+rVV10 misplaces the f levels of Pu, so the transitions from or to them are unreliable.", "The order of its spins splits polarisations that the given structure makes alike, so the spread of the onsets is unsure, and the birefringence may owe something to that order.", "The remaining notes are on the crystal's structure and ground state.", "The ground state's moments on plutonium are the spins alone, without the orbital moments that spin–orbit coupling brings. The real moments on plutonium, and their order, may be quite different, or they may vanish.", "In its magnetic order, a distortion strains the crystal by up to 1.2% and shifts atoms by up to 0.05 Å, which is averaged out in the structure that is given.", "The ground state's band edges weren't searched for again with spin–orbit coupling, so its gap with that may be too wide."]}, "run_times": {"this_property": ["HSE06 single point with band energies, 2 runs (20 atoms, 4 k-points, bands at 5 k-points, spin-polarised): 16 to 44 min each on 32 vCPUs (Intel Xeon).", "PBEsol+U single point, with its SCF unconverged (20 atoms, 4 k-points, spin-polarised): 2.9 min on 4 vCPUs (Intel Xeon).", "PBEsol+U single point, 2 runs (20 atoms, 4 k-points, spin-polarised): 53 s to 4.6 min each on 4 vCPUs (Intel Xeon).", "PBEsol+U search for the lowest filling of the orbitals (20 atoms, 4 k-points, spin-polarised, light settings): 9.1 min on 4 vCPUs (Intel Xeon).", "r²SCAN+rVV10 single point with independent-particle optics, with its SCF unconverged (20 atoms, 54 k-points, 176 empty bands, spin-polarised): 22 min on 16 vCPUs (Intel Xeon).", "r²SCAN+rVV10 single point with independent-particle optics (20 atoms, 54 k-points, 176 empty bands, k·p interpolation between the k-points, spin-polarised): 46 min on 32 vCPUs (AMD EPYC).", "r²SCAN+rVV10 single point with independent-particle optics (20 atoms, 54 k-points, 1 k-point for the optics, 62 empty bands, spin-polarised): 44 min on 16 vCPUs (Intel Xeon).", "Together these used 76 vCPU-hours."]}}